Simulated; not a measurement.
{"material": "amorphous SiO₂/largely crystalline HfO₂ with an oxide layer of 75% Ge and 25% Ba", "family": "dipole layers between amorphous silica and largely crystalline hafnia", "design": {"dopant": "Ba", "codopant": "Ge", "share": 75}, "added_cations_1e14_per_cm2": {"Ba": 1.81, "Ge": 5.44}, "method": "Learned potentials made this structure. NEP89 quenched the two films, and PET-MAD relaxed them, and then, with every mass set to 25 u, melted the middle of the stack at 5000 K, held it at 3200 K for 4.5 ps, cooled it to 1400 K in 9 ps and then to 100 K, and relaxed it. r²SCAN at 500 eV (PAW, Γ point, dipole correction) then relaxed it for up to 12 steps, towards 0.12 eV/Å. Atoms tagged 0 stayed where the potentials put them, and those tagged 2 moved as one body. The undoped stacks' and crystalline oxides' values were calculated beforehand in the DFT code, with the same PAW files. A threshold shift is the vacuum step of a blank, which is the same stack with a layer of HfO₂, less this stack's.", "check_against_measurements": "This method missed its check: for six elements, differences between mean shifts were 0.32 V off, where 0.25 was allowed and predicting no change gives 0.44. That supports a large change's direction, and not its size. The other quantities are unchecked. No measured shift was compared for Ba. No measured shift was compared for Ge.", "limits": "There is no silicon channel, gate metal or fixed charge, and the layer was put at the interface by hand. The potentials have no explicit long-range electrostatics. PET-MAD's energies favour large dipoles more than r²SCAN's do, so it probably exaggerates differences between layers. The slab's free faces can set its gap. The melt's height is fixed by an assumed volume for each oxide, which the added thickness mostly repeats.", "note": "This is one small glass. Its step scatters from glass to glass by 0.6 to 1.2 V, depending on the layer, so only the mean of many is a prediction. A state's shares are as the DFT code divides it among the atoms, and another division would give other shares.", "zero_of_the_shifts": "The blank only adds HfO₂ to HfO₂, which should shift nothing, yet its vacuum step lies 0.26 ± 0.05 V from that of the stack with no layer, for an unknown cause. So the zero of these shifts is unsure by about that much, and those from the blank were mostly more negative than the measured ones.", "threshold_shift_of_all_cells_V": {"mean": -0.513, "standard_error": 0.077, "cells": 126, "mean_from_the_stack_with_no_layer": -0.243}, "r2SCAN": {"vacuum_step_hafnia_less_silica_eV": -0.222, "slab_gap_eV": 2.946, "highest_filled_state_shares": {"Si": 0.0, "O": 0.92, "Hf": 0.08, "Ge": 0.0, "Ba": 0.0}, "lowest_empty_state_shares": {"Si": 0.1, "O": 0.62, "Hf": 0.03, "Ge": 0.22, "Ba": 0.03}, "threshold_shift_V": -2.18, "largest_force_left_eV_per_angstrom": 0.059, "dopants": {"Ba": {"effective_coordination_number": 7.64, "oxygen_bond_angstrom": 2.862, "share_of_its_oxygens_on_Si": 0.64, "share_of_its_oxygens_on_Hf": 0.43}, "Ge": {"effective_coordination_number": 4.14, "oxygen_bond_angstrom": 1.768, "share_of_its_oxygens_on_Si": 0.52, "share_of_its_oxygens_on_Hf": 0.39}}, "Si_O_Si_bridges": 39, "oxygens_on_one_Si": 18, "O_O_bonds": 0}, "structure_from_the_learned_potentials": {"cell_angstrom": [10.5, 10.5, 29.0], "elements": "Si O O O O O Si Si Si O O Si O O O O Si O Si O O Si Si O O O Si O O Si O O Si Si O Si O Si O O Si Si Si O O O O O Si O O O O O O O O O Si O O O Si O Si O Si O O O Si O Hf Hf Hf O O O O O O O O O O O O Hf Hf Hf O O Hf Hf Hf O Hf Hf O Hf Hf O O O O O Hf O O O Hf Hf O Hf O O O Hf O Hf O O O O O O O O Hf O O O O O O Hf Hf Hf O Hf O O O O Ge O O O Ge O O O O O O O O Ge Ge Ge Ba O Ba O Ge O", "tags": "1110001011101001010110000001010001111000110010010101001010110110100101012222112221122111111211222121212111221111211122122111122222122121222111221111111111111111111111", "positions_angstrom": [[10.396, 6.433, 12.565], [8.828, 5.116, 9.756], [4.17, 0.244, 9.397], [1.648, 9.165, 5.461], [3.771, 7.743, 5.084], [7.476, 1.032, 5.724], [9.891, 6.755, 15.45], [8.667, 5.42, 8.138], [2.863, 0.891, 15.019], [3.072, 4.153, 11.844], [7.056, 6.821, 10.585], [5.131, 8.196, 5.87], [10.274, 0.168, 12.533], [7.151, 5.95, 8.018], [3.136, 3.356, 7.027], [6.216, 9.515, 15.994], [9.757, 3.975, 6.115], [0.877, 5.612, 11.596], [4.71, 3.02, 6.999], [8.882, 6.126, 12.235], [1.797, 4.255, 9.293], [0.182, 9.459, 6.077], [2.316, 7.725, 5.78], [6.136, 0.165, 7.747], [9.752, 8.157, 5.74], [8.655, 4.036, 7.304], [6.038, 0.501, 6.187], [3.798, 9.703, 11.768], [9.465, 2.635, 5.31], [4.585, 0.367, 12.678], [4.958, 1.707, 6.061], [1.26, 6.576, 5.361], [10.224, 6.617, 5.925], [4.336, 9.35, 10.225], [7.772, 5.089, 17.726], [7.938, 5.568, 11.048], [8.546, 9.221, 13.942], [5.891, 5.716, 7.029], [1.317, 1.88, 8.328], [0.708, 3.971, 6.832], [5.466, 1.156, 8.932], [6.906, 8.263, 11.322], [0.189, 0.71, 8.487], [9.818, 6.382, 7.497], [7.654, 4.143, 14.739], [0.458, 9.828, 7.653], [9.933, 0.17, 5.362], [7.108, 4.448, 11.883], [9.016, 1.282, 6.078], [5.327, 3.889, 13.771], [6.062, 6.858, 5.855], [0.175, 0.377, 10.042], [9.345, 1.273, 7.698], [4.539, 5.926, 7.92], [3.592, 7.986, 9.696], [2.402, 7.455, 7.39], [6.174, 0.056, 12.504], [9.585, 5.311, 5.187], [10.261, 1.27, 11.329], [6.309, 7.974, 12.785], [4.741, 8.423, 7.441], [3.183, 4.691, 14.501], [9.423, 9.264, 12.617], [5.104, 2.772, 8.543], [6.887, 3.756, 13.355], [5.697, 9.625, 5.364], [1.774, 3.389, 7.897], [8.352, 9.084, 11.37], [5.662, 4.224, 6.429], [5.915, 9.049, 10.315], [3.788, 7.325, 8.197], [6.415, 1.45, 10.173], [4.417, 4.51, 23.477], [7.917, 9.763, 23.495], [6.167, 1.846, 22.38], [7.917, 0.731, 22.102], [2.601, 7.308, 20.234], [8.315, 6.983, 15.315], [6.169, 8.468, 23.864], [4.418, 3.257, 21.892], [7.921, 8.512, 21.909], [0.796, 7.267, 18.351], [6.048, 1.842, 16.586], [6.165, 5.657, 23.909], [6.164, 0.412, 23.916], [6.214, 4.739, 19.782], [1.698, 10.224, 14.969], [2.674, 0.814, 18.514], [4.516, 8.828, 19.853], [9.456, 6.195, 18.528], [6.187, 7.371, 20.258], [4.417, 0.73, 22.095], [6.907, 8.227, 14.683], [2.575, 6.363, 18.404], [4.417, 9.764, 23.492], [0.917, 0.731, 22.095], [0.917, 4.512, 23.482], [7.802, 8.921, 19.85], [4.419, 8.51, 21.908], [6.998, 3.61, 16.548], [7.916, 4.51, 23.48], [0.782, 1.955, 18.175], [2.667, 0.414, 23.913], [2.835, 6.28, 16.395], [6.455, 2.02, 20.262], [3.001, 1.395, 16.528], [2.669, 7.1, 22.389], [9.664, 3.218, 23.855], [9.598, 2.071, 20.195], [7.566, 10.42, 18.214], [6.206, 6.202, 18.564], [0.88, 8.693, 19.813], [9.67, 8.47, 23.865], [9.365, 1.006, 18.327], [0.1, 8.067, 12.494], [0.674, 2.616, 11.499], [7.918, 5.986, 22.097], [9.666, 1.849, 22.384], [2.66, 9.834, 19.916], [9.669, 7.101, 22.39], [2.669, 5.659, 23.91], [2.506, 2.041, 20.112], [9.707, 9.888, 19.569], [9.656, 7.408, 20.264], [7.847, 7.51, 18.354], [2.668, 3.218, 23.847], [0.912, 3.258, 21.898], [9.668, 0.413, 23.916], [2.667, 1.847, 22.378], [7.917, 3.258, 21.895], [9.72, 4.605, 19.63], [9.667, 5.658, 23.91], [0.919, 5.983, 22.096], [9.764, 0.346, 16.432], [0.918, 8.509, 21.908], [7.672, 3.382, 19.852], [0.917, 9.765, 23.491], [6.168, 7.101, 22.388], [6.166, 3.216, 23.849], [0.84, 3.248, 19.796], [1.926, 4.539, 18.641], [10.174, 5.715, 16.641], [4.418, 5.983, 22.091], [2.667, 8.471, 23.862], [1.559, 4.073, 11.017], [1.41, 9.764, 17.796], [4.574, 10.398, 18.202], [5.115, 6.976, 14.903], [6.086, 0.222, 17.265], [6.122, 9.826, 20.244], [4.451, 7.291, 18.364], [5.322, 4.867, 16.808], [7.282, 2.218, 13.157], [4.049, 0.065, 14.207], [8.246, 2.624, 17.888], [2.514, 2.227, 14.143], [0.272, 8.131, 15.636], [0.552, 9.742, 16.25], [7.172, 1.292, 11.699], [3.702, 3.341, 13.27], [1.223, 3.726, 16.063], [4.306, 1.889, 12.296], [2.782, 7.947, 13.82], [0.162, 6.065, 14.136], [4.274, 5.619, 15.58], [8.744, 1.707, 11.084]]}, "structure_after_r2SCAN": {"cell_angstrom": [10.5, 10.5, 29.0], "elements": "Si O O O O O Si Si Si O O Si O O O O Si O Si O O Si Si O O O Si O O Si O O Si Si O Si O Si O O Si Si Si O O O O O Si O O O O O O O O O Si O O O Si O Si O Si O O O Si O Hf Hf Hf O O O O O O O O O O O O Hf Hf Hf O O Hf Hf Hf O Hf Hf O Hf Hf O O O O O Hf O O O Hf Hf O Hf O O O Hf O Hf O O O O O O O O Hf O O O O O O Hf Hf Hf O Hf O O O O Ge O O O Ge O O O O O O O O Ge Ge Ge Ba O Ba O Ge O", "tags": "1110001011101001010110000001010001111000110010010101001010110110100101012222112221122111111211222121212111221111211122122111122222122121222111221111111111111111111111", "positions_angstrom": [[10.627, 6.37, 12.535], [8.907, 5.077, 9.723], [4.303, 0.232, 9.499], [1.648, 9.165, 5.461], [3.771, 7.743, 5.084], [7.476, 1.032, 5.724], [10.17, 6.68, 15.428], [8.667, 5.42, 8.138], [3.158, 0.816, 15.006], [3.312, 4.007, 11.769], [7.17, 6.722, 10.67], [5.131, 8.196, 5.87], [10.429, 0.088, 12.508], [7.151, 5.95, 8.018], [3.136, 3.356, 7.027], [6.482, 9.406, 15.983], [9.757, 3.975, 6.115], [1.119, 5.528, 11.595], [4.71, 3.02, 6.999], [9.115, 6.037, 12.211], [1.872, 4.227, 9.292], [0.182, 9.459, 6.077], [2.316, 7.725, 5.78], [6.136, 0.165, 7.747], [9.752, 8.157, 5.74], [8.655, 4.036, 7.304], [6.038, 0.501, 6.187], [4.001, 9.624, 11.812], [9.465, 2.635, 5.31], [4.847, 0.281, 12.675], [4.958, 1.707, 6.061], [1.26, 6.576, 5.361], [10.224, 6.617, 5.925], [4.479, 9.292, 10.254], [8.05, 4.988, 17.686], [8.104, 5.495, 11.08], [8.763, 9.093, 13.907], [5.891, 5.716, 7.029], [1.317, 1.88, 8.328], [0.708, 3.971, 6.832], [5.536, 1.173, 8.952], [7.047, 8.205, 11.338], [0.189, 0.71, 8.487], [9.818, 6.382, 7.497], [7.944, 4.014, 14.738], [0.458, 9.828, 7.653], [9.933, 0.17, 5.362], [7.35, 4.327, 11.907], [9.016, 1.282, 6.078], [5.577, 3.817, 13.786], [6.062, 6.858, 5.855], [0.259, 0.327, 10.024], [9.345, 1.273, 7.698], [4.539, 5.926, 7.92], [3.652, 7.984, 9.697], [2.402, 7.455, 7.39], [6.412, -0.036, 12.349], [9.585, 5.311, 5.187], [10.422, 1.211, 11.338], [6.452, 7.958, 12.808], [4.741, 8.423, 7.441], [3.422, 4.616, 14.428], [9.608, 9.163, 12.569], [5.104, 2.772, 8.543], [7.136, 3.645, 13.386], [5.697, 9.625, 5.364], [1.774, 3.389, 7.897], [8.526, 8.959, 11.332], [5.662, 4.224, 6.429], [6.046, 8.92, 10.27], [3.788, 7.325, 8.197], [6.614, 1.492, 10.079], [4.702, 4.408, 23.443], [8.202, 9.661, 23.461], [6.452, 1.744, 22.346], [8.202, 0.629, 22.069], [2.882, 7.203, 20.198], [8.589, 6.876, 15.293], [6.453, 8.367, 23.83], [4.703, 3.156, 21.858], [8.205, 8.41, 21.876], [1.078, 7.171, 18.315], [6.325, 1.726, 16.555], [6.45, 5.556, 23.876], [6.448, 0.31, 23.882], [6.506, 4.642, 19.744], [2.0, 10.145, 14.948], [2.962, 0.72, 18.496], [4.797, 8.72, 19.826], [9.738, 6.095, 18.502], [6.468, 7.273, 20.218], [4.702, 0.628, 22.061], [7.15, 8.103, 14.693], [2.846, 6.261, 18.378], [4.701, 9.663, 23.458], [1.201, 0.63, 22.062], [1.202, 4.41, 23.448], [8.086, 8.821, 19.822], [4.704, 8.408, 21.874], [7.269, 3.491, 16.549], [8.2, 4.408, 23.446], [1.072, 1.862, 18.146], [2.952, 0.313, 23.879], [3.103, 6.154, 16.356], [6.742, 1.913, 20.207], [3.288, 1.332, 16.507], [2.953, 6.998, 22.355], [9.948, 3.116, 23.822], [9.889, 1.967, 20.158], [7.86, 10.31, 18.176], [6.487, 6.104, 18.534], [1.164, 8.593, 19.787], [9.955, 8.369, 23.832], [9.651, 0.908, 18.309], [0.309, 7.998, 12.421], [0.872, 2.531, 11.517], [8.202, 5.884, 22.063], [9.951, 1.747, 22.35], [2.937, 9.735, 19.883], [9.953, 7.0, 22.356], [2.954, 5.557, 23.876], [2.788, 1.941, 20.084], [9.998, 9.784, 19.537], [9.938, 7.3, 20.228], [8.132, 7.407, 18.321], [2.953, 3.117, 23.814], [1.197, 3.156, 21.864], [9.953, 0.312, 23.883], [2.952, 1.746, 22.344], [8.201, 3.157, 21.861], [10.02, 4.497, 19.576], [9.952, 5.557, 23.876], [1.203, 5.881, 22.062], [10.053, 0.296, 16.389], [1.202, 8.407, 21.874], [7.951, 3.276, 19.828], [1.202, 9.663, 23.457], [6.452, 6.999, 22.354], [6.45, 3.115, 23.815], [1.128, 3.144, 19.77], [2.233, 4.434, 18.619], [10.469, 5.634, 16.606], [4.703, 5.882, 22.058], [2.952, 8.369, 23.828], [1.759, 3.982, 11.023], [1.696, 9.671, 17.751], [4.849, 10.276, 18.159], [5.41, 6.832, 14.924], [6.366, 0.12, 17.255], [6.4, 9.722, 20.193], [4.724, 7.174, 18.325], [5.565, 4.701, 16.785], [7.455, 2.093, 13.164], [4.373, 0.007, 14.22], [8.532, 2.516, 17.857], [2.79, 2.132, 14.108], [0.544, 8.066, 15.592], [0.828, 9.68, 16.217], [7.33, 1.298, 11.632], [3.957, 3.26, 13.24], [1.49, 3.615, 16.064], [4.61, 1.814, 12.289], [3.038, 7.825, 13.922], [0.424, 6.013, 14.097], [4.541, 5.469, 15.557], [8.925, 1.709, 11.084]]}, "run_times": ["melt and quench of 2 cells with the learned potential PET-MAD, 64 runs (166 atoms): 2,185 to 6,612 s each on 4 vCPUs (AMD EPYC, Intel Xeon).", "r²SCAN relaxation, 128 runs (166 atoms): 106 to 1,053 s each on 16 vCPUs (AMD EPYC, Intel Xeon).", "HSE06 single point, 4 runs (166 atoms): 388 to 528 s each on 16 vCPUs (AMD EPYC)."]}